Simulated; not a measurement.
{"material": "amorphous Fe₄₈Co₂₂Ni₁₉P₁₁", "nominal_atomic_percent": {"Co": 22.0, "Fe": 48.0, "Ni": 19.0, "P": 11.0}, "how_its_cells_were_made": "The learned potential PET-OMat-S 1.0 cooled 4 melts of about 100 atoms (starting temperature 1600 to 1900 K) at 18 to 56 K/ps, with its pressure corrected to DFT's, to 45% of their starting temperature, and then to 300 K in a few ps. VASP, in r²SCAN at one k-point, with collinear spin from a ferromagnetic start, then relaxed each glass's atoms and volume at 0 K. So fast a quench leaves more disorder than a real glass has, and the composition may really crystallise or unmix.", "cell": "Number 1 of 4. One cell's values scatter about the glass's.", "atoms_in_the_cell": {"Co": 21, "Fe": 47, "Ni": 19, "P": 11}, "structure": {"method": "A learned potential's quench, relaxed in r²SCAN by VASP.", "cubic_cell_side_angstrom": 10.401, "positions_angstrom": {"Co": [[10.16, 5.35, 1.64], [2.17, 7.14, 4.49], [1.31, 9.28, 8.19], [6.64, 6.9, 7.72], [5.03, 5.5, 2.04], [3.17, 10.07, 7.02], [1.11, 0.69, 9.59], [7.57, 7.67, 10.08], [3.69, 4.45, 0.01], [8.23, 6.86, 5.72], [3.29, 8.2, 9.1], [9.51, 3.4, 3.34], [7.77, 8.9, 7.81], [6.35, 0.53, 9.03], [4.62, 2.92, 1.88], [9.37, 4.58, 5.6], [8.91, 9.19, 5.55], [1.36, 8.69, 0.25], [7.34, 0.72, 6.7], [10.22, 7.52, 4.06], [3.55, 9.1, 1.22]], "Fe": [[5.31, 6.38, 9.95], [3.43, 0.16, 9.47], [8.46, 3.82, 0.92], [2.56, 2.4, 0.84], [5.44, 9.4, 3.41], [5.76, 7.88, 1.57], [9.86, 10.36, 0.92], [1.27, 4.62, 10.18], [7.85, 8.09, 3.45], [4.75, 2.28, 9.91], [0.95, 9.18, 5.6], [9.15, 6.19, 7.87], [9.2, 2.56, 6.94], [5.55, 8.82, 9.77], [9.64, 0.08, 7.55], [4.86, 3.41, 4.23], [9.78, 8.49, 9.42], [8.68, 5.66, 3.5], [3.28, 2.04, 5.66], [6.1, 1.51, 3.03], [6.99, 1.87, 0.75], [7.4, 9.8, 1.72], [5.32, 9.31, 7.41], [9.71, 9.71, 3.2], [4.69, 1.39, 7.63], [1.07, 6.79, 8.89], [2.52, 4.71, 5.6], [3.79, 7.57, 2.9], [0.75, 3.04, 5.21], [7.71, 2.5, 4.86], [3.11, 6.74, 0.5], [6.07, 4.11, 0.43], [2.95, 5.44, 8.33], [7.4, 6.08, 1.51], [3.64, 0.92, 3.08], [7.06, 2.82, 8.72], [3.34, 9.51, 4.77], [5.09, 0.36, 1.05], [0.59, 6.29, 6.09], [1.27, 7.13, 2.11], [2.74, 5.03, 2.23], [0.66, 1.36, 2.77], [5.35, 0.73, 5.28], [9.74, 1.05, 5.07], [1.29, 1.24, 6.98], [7.57, 0.11, 4.23], [4.54, 7.69, 5.48]], "Ni": [[2.59, 2.81, 8.72], [8.56, 1.52, 2.5], [6.93, 3.86, 2.82], [9.33, 4.03, 9.04], [2.5, 7.57, 6.86], [0.79, 5.16, 3.87], [10.34, 2.42, 0.62], [6.14, 6.59, 3.98], [7.53, 4.59, 7.14], [8.86, 1.46, 9.38], [2.54, 3.03, 3.54], [5.16, 5.34, 6.11], [1.69, 9.31, 3.0], [0.82, 4.32, 7.48], [7.45, 5.34, 9.45], [5.92, 2.96, 6.4], [6.6, 8.74, 5.54], [5.36, 4.45, 8.45], [9.4, 7.82, 1.53]], "P": [[10.03, 8.12, 7.14], [1.92, 0.24, 1.21], [1.67, 0.78, 4.67], [8.07, 9.87, 9.91], [4.49, 6.98, 7.71], [0.95, 3.59, 2.14], [9.42, 6.21, 10.22], [4.02, 5.72, 4.18], [3.87, 3.63, 7.1], [7.05, 4.75, 4.99], [0.4, 2.52, 8.76]]}}, "density": {"method": "The volume that VASP's r²SCAN gave after the learned potential's quench.", "known_error": "Against 31 measured amorphous metals it was 3% high on average, and its root-mean-square error in a change was 9%.", "g_per_cm3": 7.85}}